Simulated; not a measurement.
{"formula": "Ta4NbMn5", "space_group": "P4/mmm", "property": "optical response and colour of a metal", "method": {"name": "r²SCAN", "program": "dft", "known_error": "In our tests on 21 metals, its reflectance near 633 nm missed the measured one by 4 percentage points in the median, but by 19 to 28 in copper, TiN and AuAl₂, and in an earlier test by 38 in VN."}, "notes": ["The spectrum is that of independent particles, without local fields or spin–orbit coupling. The free electrons' damping isn't calculated, but taken as 0.1 eV. The transitions between bands are smeared by 0.1 eV, and their lifetimes, which would smooth peaks and dips, are left out.", "A reflectance is a flat surface's at normal incidence, and the colour is that of its mirror reflection in daylight. They and ε are means over polarisations. The film is free-standing and has that mean ε, and the sunlight is AM1.5G. The sphere is far smaller than the wavelength, and a value for a range is a mean over photon energy.", "The lowest plasmon is taken as the first energy at which ε₁ rises through zero with an ε₂ under 2, or under 5 if that zero is sharp. The strongest peak of energy loss can lie far higher. Over 8 eV ε₁ often grazes zero, so the plasmon can be many eV wide, and another zero could have counted. Its energy hasn't been tested against measurement."], "values": {"unscreened_plasma_energy_of_free_electrons_eV": 4.47, "least_unscreened_plasma_energy_over_polarisations_eV": 4.13, "polarisation_of_plasmon_and_onset": "across c", "lowest_plasmon_eV": 22.29, "interband_onset_eV": null, "reflectance_percent": {"450 nm": 61, "550 nm": 61, "633 nm": 59, "650 nm": 59}, "permittivity_at_633_nm": {"ε1": 22, "ε2": 37}, "interband_ε2": {"0.5 eV": 2.1, "0.75 eV": 1.7, "1 eV": 6.1, "1.25 eV": 20, "1.5 eV": 28, "2 eV": 37, "3 eV": 29, "5 eV": 16}, "colour_CIELAB": {"L*": 82, "a*": -1, "b*": -1, "C*": 1}, "sunlight_absorbed_by_an_opaque_piece_percent": 43, "daylight_through_a_10_nm_film_percent": 10, "width_of_hyperbolic_range_eV": 0.0, "absorption_of_a_small_sphere_in_water_um2_per_um3": {"400 to 700 nm": 6.7, "700 to 1350 nm": 1.9}, "mean_interband_ε2_from_800_to_2500_nm": 11}, "structure": {"cell": {"a": 3.046, "c": 15.233}, "sites": [["Ta", "2g", 0, 0, 0.2002], ["Ta", "2g", 0, 0, 0.4001], ["Nb", "1a", 0, 0, 0], ["Mn", "1d", 0.5, 0.5, 0.5], ["Mn", "2h", 0.5, 0.5, 0.1003], ["Mn", "2h", 0.5, 0.5, 0.3002]], "relaxed_in": "r²SCAN", "starting_structure": "a calculated one from the Open Quantum Materials Database"}, "ground_state": {"method": "r²SCAN", "program": "dft", "energy_above_hull_meV_per_atom": 10, "magnetic_order": "none"}, "notes_on_the_results": {"notes": ["The free electrons' plasma energy is 4.47 eV (4.6 across c and 4.1 along c). The plasmon is given for light polarised across c, where the crystal conducts best. That polarisation's ε₁ first rises through zero at 0.75 eV, but with an ε₂ of 6.4 that is too damped to count as a plasmon. The lowest zero that is sharp, or has little loss, is the plasmon at 22.29 eV.", "Up to 8 eV, the mean ε₂ of the transitions between bands has a local peak of 41 at 2.3 eV. For light polarised across c, the ε₂ of the transitions between bands is already over 1 at 0.3 eV, the lowest energy that is looked at, so no onset is given. A clear window, in which it stays under 1 just above the plasmon, is looked for only where the plasmon lies under 5 eV.", "Between 0.5 and 5 eV, a small sphere of it in water absorbs with its most prominent peak at 0.73 eV, where its cross-section for each volume is 12 μm² per μm³ and ε is −3.9 + 6.6i for the polarisation that absorbs most. By 5 eV that cross-section has risen further, to 33. The sphere's plasmon needs ε₁ near −3.5 and a small ε₂.", "From 4.42 eV to 4.51 eV, ε₁ is negative for one polarisation and positive for another. But to count as hyperbolic it has to be larger in size than ε₂ in both, and no such range is 0.05 eV wide. Within that stretch it comes nearest at 4.44 eV, where ε is 0.18 + 16i across c and −1.4 + 16i along c."]}, "run_times": {"this_property": ["r²SCAN single point with independent-particle optics (10 atoms, 392 k-points, 166 bands, k·p interpolation between the k-points): 2.1 min on 4 vCPUs (AMD EPYC)."]}}